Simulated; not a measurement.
{"property": "core-level binding energies and their shifts (XPS)", "surface": "bare amorphous InGaZnO₄", "species": "CO (carbon monoxide), adsorbed whole. Its C is bonded to 1 Ga and 1 O of the surface. Within the slab 1 Ga–O bond opened.", "structure_from": "r²SCAN+rVV10 in our DFT code relaxed it, after a search with a learned potential. It's the lowest structure found in which the adsorbate stays whole, and its reactions, which may lead lower, weren't searched for. In that functional it lies at -1.13 eV from the clean slab and the free adsorbate.", "series": ["Core levels after adsorption of light diatomic gases on bare amorphous InGaZnO₄, changing the molecule"], "slab": "The slab was cut from a glass that the learned potential PET-MAD-S 1.6 quenched from the melt, and that r²SCAN+rVV10 relaxed to zero stress. Its lower part is held, and carries three split water molecules. That potential placed the water, and annealed the slab, and r²SCAN+rVV10 then chose among several forms. Here its cell has 52 O, 12 Zn, 12 In, 12 Ga, 6 H and C in all, on 1.16 nm², which makes 0.86 of the added species per nm². This is one patch of 1.2 nm² of one glass, whose sites differ from each other and from other patches'.", "definition": "A binding energy is the energy that takes one electron out of that atom's core shell, with the other electrons relaxed and the nuclei held, as in the main line of an X-ray photoelectron spectrum (XPS). It counts from the clean face's vacuum level, with the substrate's own lines held where they are on the clean face, as spectra are aligned in practice. A measured spectrum counts from the sample's Fermi level, and so lies several eV lower, so it's the distances between the lines here, the substrate's included, that compare with one. A shift is this line less the other, so that a positive one is a higher binding energy. Its initial-state part is the change in the depth of the shell's Kohn–Sham level without a hole, and its final-state part is the rest, which is negative where the hole is better screened. Satellites, multiplets and vibrations are left out.", "method": "Plane-wave PAW DFT in VASP 6.6.1, in r²SCAN, HSE06 and PBEsol, all on that one structure, with a cutoff of 450 eV, real-space projectors, Gaussian smearing of 0.05 eV, the Γ point, and the Coulomb kernel cut off across the vacuum. The PAW files are O, Zn, In_d, Ga_d, H and C. Each energy is the difference of two self-consistent total energies, with and without the hole (ΔSCF). The hole is spherical and has no spin, and the rest of the core is frozen. The runs have no spin. The electron leaves the slab. Our own classical correction turns the thin slab, with a hole in every cell, into a thick solid with one hole. It treats the hole as a charge in a layered dielectric (after Komsa and Pasquarello, Phys. Rev. Lett. 110, 095505, 2013), whose permittivity is the slab's own answer to a field in r²SCAN. With a hole the bands' fillings are held, with few or no empty bands, so VASP's warnings of too few bands and of their order are expected. The energy is minimised until a step gains under 3 meV, or for at most 16 steps (twice, if those still gain over 30), in PBEsol from the ground state's orbitals, and then in each other functional from the last one's. That aims at the state which grows out of the ground state, though where the hole pulls an empty level down, electrons can drift into it. Charges are Bader's, from critic2, and count the hole's own. They're only a rough guide to a shift, since a hole makes its atom's basin swell, and the border between two atoms of one element moves easily. So a species' gain of Bader electrons overstates what the hole draws from the slab, most of all where its atom is bonded to the surface. A bond here is a distance within about 0.4 Å of the sum of two covalent radii.", "scale": "The calculation gives only differences, so each functional is made to match one measured line of each element, which no shift depends on: C 1s at 290.84 eV in CH4 gas (as given by Wang and Chong, 2025); O 1s at 539.9 eV in H2O gas (as given by Ozaki et al., 2016); Ga 2p3/2 at 1116.4 eV from the Fermi level in gallium (as given by the X-Ray Data Booklet), with HSE06 made to match r²SCAN on GaMe3 gas instead; In 3d5/2 at 443.9 eV from the Fermi level in indium (as given by the X-Ray Data Booklet), with HSE06 made to match r²SCAN on InMe3 gas instead; Zn 2p3/2 at 1021.8 eV from the Fermi level in zinc (as given by the X-Ray Data Booklet), with HSE06 made to match r²SCAN on ZnMe2 gas instead. ", "known_errors": "Our lab check was on OH, water and small molecules on oxides, half of them on TiO₂. r²SCAN missed 14 measured shifts between two lines of one element in one sample by 0.30 eV on average, or 11% of their mean size (HSE06 by 0.31 eV and PBEsol by 0.29 eV), and by 1.1 at most, and had the right sign in 14 of the 14 of 0.2 eV or more. It missed 4 distances between lines of unlike elements by 0.34 eV on average, or 0.16% (HSE06 by 0.26 eV and PBEsol by 0.53 eV), and by 0.5 at most. That met our own marks. It had no case like this one, with such a species on this sort of substrate, so these values' errors may be larger. The scale of Ga, In and Zn is set in a metallic crystal, and carries over to other materials less well. On such scales r²SCAN's binding energies of gases were off from measurements by -0.1 to +0.1 eV for Sn, -1.2 to -0.3 eV for Ti, -1.1 to -0.3 eV for Cr, +0.3 to +0.4 eV for Fe and +0.2 to +0.9 eV for Co (at most 0.3%), and no other element was tested. A distance between such a line and another element's has that error too, and shifts between like compounds should be surer. On the molecules by which we chose the PAW files, r²SCAN's shifts differed on average from those of all-electron PySCF, whose whole core relaxes, by 0.05 eV for C (1%; 10 molecules; 0.03 eV in the final-state part alone), 0.03 eV for O (2%; 8 molecules; 0.05 eV in the final-state part alone), 0.04 eV for Ga (2%; 4 molecules; 0.29 eV in the final-state part alone), 0.04 eV for In (2%; 3 molecules; 0.08 eV in the final-state part alone) and 0.14 eV for Zn (6%; 3 molecules; 0.29 eV in the final-state part alone). In tests on a few insulators and semiconductors, a line moved by 0.03 eV on average and 0.16 at most with the holes twice as far apart, at the same coverage (21 holes, in PBEsol); by 0.03 eV on average and 0.10 at most with a thicker slab (9 holes, in PBEsol); by 0.01 eV on average and 0.08 at most with a finer k-mesh (15 holes, in PBEsol); by 0.03 eV on average and 0.13 at most with a cutoff of 600 eV and exact projectors (9 holes, in r²SCAN). Between our thin slabs of one compound, the distance of the substrate's own lines from each other varies by up to about 0.4 eV (0.7 in SrTiO₃). No shift of a surface species from a free molecule was checked against measurements, and such a one also has the error of the face's vacuum level. The lines are for this coverage, and include the field of the species in the other cells. In three PBEsol tests outside metals, a quarter of the coverage moved a line by 0.14 to 0.37 eV, or 14 to 27% of the species' change to the vacuum level. A line also depends on its structure: bonds 0.02 Å shorter moved one molecule's Hf 4f by 0.22 eV.", "substrate": {"about": "Its own lines are of a hole on one atom near the clean slab's middle, which is only 5 Å under its outermost atoms, moved by their initial-state shifts to the mean of that element's atoms there.", "binding_energy_eV": {"In 3d5/2": {"r²SCAN": 450.38, "HSE06": 450.5, "PBEsol": 450.19}, "Ga 2p3/2": {"r²SCAN": 1123.01, "HSE06": 1123.15, "PBEsol": 1122.76}, "Zn 2p3/2": {"r²SCAN": 1027.16, "HSE06": 1027.3, "PBEsol": 1027.0}, "O 1s": {"r²SCAN": 536.04, "HSE06": 536.05, "PBEsol": 536.09}}, "standard_deviation_of_those_atoms'_levels_in_r²SCAN_eV": {"In": 0.25, "Ga": 0.2, "Zn": 0.23, "O": 0.27}, "electronic_permittivity_in_the_slab's_middle_in_r²SCAN": 4.5, "change_of_the_vacuum_level_from_the_clean_face's_in_r²SCAN_eV": 0.52}, "lines": [{"line": "C 1s", "atom": "C1", "which_is": "C in CO, bonded to O, and to O and Ga of the surface", "atoms_like_it_with_itself": 1, "bond_lengths_ang": {"O": [1.2], "surface O": [1.34], "surface Ga": [2.03]}, "height_over_the_clean_face's_outermost_heavy_atom_ang": 0.1, "binding_energy_eV": {"r²SCAN": 292.93, "HSE06": 293.06, "PBEsol": 292.95}, "shifts": [{"from": "free CO's C bonded to O", "eV": {"r²SCAN": -3.41, "HSE06": -3.45, "PBEsol": -3.44}, "initial-state_part_in_r²SCAN_eV": 0.71, "final-state_part_in_r²SCAN_eV": -4.12}], "in_r²SCAN": {"bader_charge_without_and_with_the_hole_e": [1.35, 0.48], "species'_gain_of_bader_electrons_with_the_hole": 1.07, "correction_for_the_hole's_images_already_included_eV": 2.74}}, {"line": "O 1s", "atom": "O2", "which_is": "O in CO, bonded to C", "atoms_like_it_with_itself": 1, "bond_lengths_ang": {"C": [1.2]}, "height_over_the_clean_face's_outermost_heavy_atom_ang": 1.0, "binding_energy_eV": {"r²SCAN": 536.6, "HSE06": 536.52, "PBEsol": 536.74}, "shifts": [{"from": "the substrate's own line", "eV": {"r²SCAN": 0.56, "HSE06": 0.47, "PBEsol": 0.66}, "initial-state_part_in_r²SCAN_eV": -0.44, "final-state_part_in_r²SCAN_eV": 1.0}, {"from": "free CO's O bonded to C", "eV": {"r²SCAN": -6.05, "HSE06": -6.09, "PBEsol": -6.0}, "initial-state_part_in_r²SCAN_eV": -2.75, "final-state_part_in_r²SCAN_eV": -3.3}], "in_r²SCAN": {"bader_charge_without_and_with_the_hole_e": [-1.15, -0.67], "species'_gain_of_bader_electrons_with_the_hole": 0.52, "correction_for_the_hole's_images_already_included_eV": 2.83}}, {"line": "O 1s", "atom": "O3", "which_is": "surface O bonded to Ga, and to C of the species", "atoms_like_it_with_itself": 1, "bond_lengths_ang": {"Ga": [1.83], "species C": [1.34]}, "height_over_the_clean_face's_outermost_heavy_atom_ang": 0.2, "binding_energy_eV": {"r²SCAN": 537.2, "HSE06": 537.12, "PBEsol": 537.36}, "shifts": [{"from": "the substrate's own line", "eV": {"r²SCAN": 1.16, "HSE06": 1.07, "PBEsol": 1.27}, "initial-state_part_in_r²SCAN_eV": 0.51, "final-state_part_in_r²SCAN_eV": 0.65}], "in_r²SCAN": {"bader_charge_without_and_with_the_hole_e": [-1.18, -0.7], "correction_for_the_hole's_images_already_included_eV": 2.74}}, {"line": "Ga 2p3/2", "atom": "Ga4", "which_is": "surface Ga bonded to 3 O, and to C of the species", "atoms_like_it_with_itself": 1, "bond_lengths_ang": {"O": [1.84, 1.87, 1.93], "species C": [2.03]}, "height_over_the_clean_face's_outermost_heavy_atom_ang": -1.8, "binding_energy_eV": {"r²SCAN": 1122.87, "HSE06": 1122.96, "PBEsol": 1122.7}, "shifts": [{"from": "the substrate's own line", "eV": {"r²SCAN": -0.15, "HSE06": -0.19, "PBEsol": -0.06}, "initial-state_part_in_r²SCAN_eV": -0.01, "final-state_part_in_r²SCAN_eV": -0.14}], "in_r²SCAN": {"bader_charge_without_and_with_the_hole_e": [1.59, 1.88], "correction_for_the_hole's_images_already_included_eV": 2.54}}], "agreement_of_the_functionals": {"shifts_whose_sign_they_agree_on": 4, "shifts_whose_sign_they_disagree_on": 0, "other_shifts_within_0.1_eV_of_zero_in_one_or_more": 1, "their_mean_span": "0.13 eV, or 6% of the shifts' mean size"}, "clean_face's_top_atoms'_binding_energies_in_r²SCAN_eV": ["Ga bonded to 4 O, 2.5 Å deep: 1122.68", "Ga bonded to 4 O, 1.2 Å deep: 1123.17", "O bonded to Ga and In, 0.0 Å deep: 535.19", "O bonded to 2 Ga and Zn, 3.1 Å deep: 536.43", "O bonded to Zn and 2 Ga, 0.9 Å deep: 537.14", "O bonded to Ga, Zn and In, 2.0 Å deep: 536.06", "O bonded to Ga, Zn and In, 2.1 Å deep: 536.50", "O bonded to 3 Ga, 2.8 Å deep: 535.98", "O bonded to 3 Ga, 1.5 Å deep: 537.15", "O bonded to 2 Ga, 0.4 Å deep: 535.70"], "structure": {"about": "In Å, with z along the outward normal. The atoms with lines are numbered, and the rest of the species and the slab's nearest atoms follow.", "cell_ang": [[10.829, 0.0, 0.0], [0.318, 10.751, 0.0], [0.0, 0.0, 23.0]], "atoms": ["C1 0.00 0.00 0.00", "O2 -0.70 0.37 0.90", "O3 0.82 -1.06 0.09", "Ga4 0.10 0.82 -1.85", "Ga 1.89 -1.50 -1.33", "O 0.74 2.49 -2.29", "O -0.98 0.31 -3.28", "O 1.43 -0.34 -2.63", "Ga 0.39 -0.62 -4.27", "Zn 2.60 2.66 -2.06", "O 3.75 -1.38 -1.00", "O 2.20 -3.31 -1.63", "Zn -2.86 0.31 -3.11", "In -0.01 3.78 -3.80"]}, "run_times": ["the ground state of a slab in VASP, in PBEsol and then r²SCAN and then HSE06, with its answer to a field (95 atoms): 1,436 s on 16 vCPUs (Intel Xeon).", "a core hole of a slab in VASP, in PBEsol and then r²SCAN and then HSE06, 4 runs (95 atoms): 837 to 1,280 s each on 16 vCPUs (AMD EPYC, Intel Xeon)."]}